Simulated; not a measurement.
{"formula": "CuInGa3", "space_group": "P2_1/m", "property": "orbital make-up of the electronic states", "method": {"name": "r²SCAN, with Löwdin's projections of the states", "program": "our DFT code", "known_error": "In our tests on 61 crystals, our DFT code and VASP agreed within 0.05 eV on a centre and 1 point on a share nine times in ten, but another choice of orbitals often changes a share by 10 to 60% of itself, and typically moves a centre by 0.1 eV, or by 0.3 for an early metal's d and 0.7 for a metal's p."}, "notes": ["Our DFT code projects the states on free atoms' orbitals, made orthogonal by Löwdin's method, and our own script averages over energy, so counts and shares are approximate.", "A shell's centre is the mean energy of the middle 80% of its filled states, over all its element's atoms, and its marks are the means around their 10% and 90% points. Its count includes its share of the bonds, so a formally empty shell has one too.", "Energies are from the Fermi level, and states are counted down to −12 eV, or −17 for In 5s, In 5p, Ga 4s and Ga 4p. A shell may have gaps between its marks, so its centre is a mean and needn't be a level. Weight in a distant band can pull a mark far out, and the centre too.", "Densities of states are of both spins, and are converged to about 5%, except beside narrow peaks and in dips. Those at the Fermi level are averaged over about 0.1 eV, so beside a steep edge they take in its tail.", "The rest of the states lies in shells that aren't named, such as most elements' outer s, or in no orbital, as between the atoms. Most metals' empty p shells aren't projected on, so their neighbours' counts and shares take in part of that weight.", "These states are calculated without spin–orbit coupling, which would split In 5p."], "values": {"filled_shells": {"Cu 3d": {"electrons_per_atom": 9.7, "centre_eV": -3.91, "lower_mark_eV": -4.8, "upper_mark_eV": -2.9}, "In 5s": {"electrons_per_atom": 1.2, "centre_eV": -4.65, "lower_mark_eV": -8.9, "upper_mark_eV": -1.1}, "In 5p": {"electrons_per_atom": 1.7, "centre_eV": -4.15, "lower_mark_eV": -9.3, "upper_mark_eV": -0.6}, "Ga 4s": {"electrons_per_atom": 1.2, "centre_eV": -5.98, "lower_mark_eV": -10.1, "upper_mark_eV": -1.2}, "Ga 4p": {"electrons_per_atom": 2.0, "centre_eV": -4.19, "lower_mark_eV": -8.9, "upper_mark_eV": -0.8}}, "states_at_the_fermi_level_per_eV_per_atom": 0.32, "mean_states_per_eV_per_atom_in_ranges_from_the_fermi_level": {"−1.5 to 0 eV": 0.33, "−0.3 to 0 eV": 0.31, "0 to 0.3 eV": 0.3, "0 to 1.5 eV": 0.35}, "shares_at_the_fermi_level_percent": {"Ga 4p": 42, "Ga 4s": 22, "In 5p": 16, "In 5s": 9, "Cu 3d": 6, "the rest": 6}, "states_at_the_fermi_level_per_eV_per_atom_of_its_element": {"Cu 3d": 0.095, "In 5s": 0.14, "In 5p": 0.25, "Ga 4s": 0.11, "Ga 4p": 0.22}}, "structure": {"cell": {"a": 6.348, "b": 3.924, "c": 7.651, "beta": 111.09}, "sites": [["Cu", "2e", 0.0046, 0.25, 0.2497], ["In", "2e", 0.3381, 0.25, 0.8479], ["Ga", "2e", 0.4206, 0.25, 0.3387], ["Ga", "2e", 0.8327, 0.25, 0.8989], ["Ga", "2e", 0.8562, 0.25, 0.5203]], "relaxed_in": "r²SCAN", "starting_structure": "a calculated one from the Alexandria database"}, "ground_state": {"method": "r²SCAN", "program": "our DFT code", "energy_above_hull_meV_per_atom": 80, "magnetic_order": "none"}, "notes_on_the_results": {"notes": ["Within 1.5 eV of the Fermi level the density of states, per eV and atom and averaged over about 0.1 eV, is highest (0.38) at +0.60 eV. Within 1.5 eV of the Fermi level it is lowest (0.30) at +0.05 eV."]}, "run_times": {"this_property": ["Our DFT code, r²SCAN single point with density of states (10 atoms, 270 k-points, 1,683-point k-mesh for the density of states): 33 s on 16 vCPUs (AMD EPYC)."]}}